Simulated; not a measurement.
{"formula": "Sc2NiPtSb2", "space_group": "Pm", "property": "effective masses", "method": {"name": "r²SCAN without spin–orbit coupling or phonons, as the bare bands' conductivity masses, averaged over each edge's carriers at 300 K", "program": "The DFT code and BoltzTraP2 26.3.1", "known_error": "We have no test on the edges of a gap that may lie between d levels, whose masses depend strongly on the functional."}, "notes": ["A carrier's mass is the harmonic mean over directions.", "The distance to the next band is the least at one k-point, among the states within 0.1 eV of the edge.", "Spin–orbit coupling on its heavy atoms can change the masses markedly.", "Coordinates of k are in the reciprocal axes of the conventional cell.", "The remaining notes are on the crystal's structure and ground state.", "The ground state's band edges weren't searched for again with spin–orbit coupling, so its gap with that may be too wide. The ground state's two gaps alone don't show whether spin–orbit coupling has inverted the bands.", "With spin–orbit coupling a gap in r²SCAN is usually too narrow, unless the bands are inverted, so it needn't be nearer the real one than the gap without."], "caution": "Some of these results are doubtful; see the notes after them.", "values": {"electron_mass_mₑ": 1.0, "electron_masses_by_direction_mₑ": {"at 8° from the normal to the bc plane": 0.66, "along b": 1.3, "at 8° from c": 1.6}, "electron_density_of_states_mass_mₑ": 1.0, "effective_density_of_conduction_states_at_300_K_per_cm3": 2.6e+19, "conduction_bottom_at": "zone-boundary point k = (0.5, 0.5, −0.5)", "distance_to_the_next_conduction_band_eV": 0.27, "hole_mass_mₑ": 0.41, "hole_masses_by_direction_mₑ": {"along b": 0.3, "normal to the bc plane": 0.38, "along c": 0.7}, "hole_density_of_states_mass_mₑ": 0.84, "effective_density_of_valence_states_at_300_K_per_cm3": 1.9e+19, "valence_top_at": "Γ", "distance_to_the_next_valence_band_eV": 0.0}, "structure": {"cell": {"a": 7.633, "b": 4.397, "c": 14.588, "beta": 99.86}, "sites": [["Sc", "1a", 0, 0, 0], ["Sc", "1a", 0.2443, 0, 0.7513], ["Sc", "1a", 0.4929, 0, 0.5023], ["Sc", "1a", 0.7465, 0, 0.2438], ["Sc", "1b", 0.0025, 0.5, 0.5029], ["Sc", "1b", 0.2449, 0.5, 0.2439], ["Sc", "1b", 0.4996, 0.5, 0.0026], ["Sc", "1b", 0.7553, 0.5, 0.7542], ["Ni", "1a", 0.1847, 0, 0.5648], ["Ni", "1a", 0.6867, 0, 0.0607], ["Ni", "1a", 0.9383, 0, 0.8153], ["Ni", "1b", 0.185, 0.5, 0.0603], ["Pt", "1a", 0.4335, 0, 0.3103], ["Pt", "1b", 0.4366, 0.5, 0.8144], ["Pt", "1b", 0.6861, 0.5, 0.565], ["Pt", "1b", 0.9352, 0.5, 0.3108], ["Sb", "1a", 0.1237, 0, 0.3805], ["Sb", "1a", 0.3706, 0, 0.1178], ["Sb", "1a", 0.6349, 0, 0.8791], ["Sb", "1a", 0.8836, 0, 0.6309], ["Sb", "1b", 0.1168, 0.5, 0.878], ["Sb", "1b", 0.3633, 0.5, 0.6241], ["Sb", "1b", 0.6228, 0.5, 0.375], ["Sb", "1b", 0.8721, 0.5, 0.1182]], "relaxed_in": "r²SCAN", "starting_structure": "a calculated one from the Open Quantum Materials Database"}, "ground_state": {"method": "r²SCAN", "program": "dft", "energy_above_hull_meV_per_atom": 14, "magnetic_order": "none"}, "notes_on_the_results": {"notes": ["Spin–orbit coupling may invert these bands, which would make these masses false.", "The remaining notes are on the crystal's structure and ground state.", "Without spin–orbit coupling, a narrow gap in r²SCAN of a compound of Sb, Te, Hg or Tl can be too wide as well as too narrow."]}, "run_times": {"this_property": ["r²SCAN single point with band energies, 7 runs (24 atoms, 60 k-points): from 21 s (bands at 1 k-point) to 2.6 min (bands at 320 k-points) on 16 vCPUs (AMD EPYC), summing to 13 min.", "BoltzTraP2, band interpolation and Boltzmann transport (24 atoms, 7 bands, 781 irreducible k-points): 25 s on 4 vCPUs (AMD EPYC).", "Together these used 3.4 vCPU-hours."]}}